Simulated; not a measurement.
{"formula": "Fe2IrPd", "space_group": "Pmmm", "property": "electric field gradients and quadrupole couplings", "method": {"name": "r²SCAN", "program": "our DFT code", "known_error": "These runs use our DFT code's usual PAW data, as the ground state did."}, "notes": ["The gradients are for atoms at rest. Vzz is the tensor's principal value of largest size. A coupling is the size of eQVzz/h, for the isotope's tabulated quadrupole moment Q (Stone, IAEA, INDC(NDS)-0833, 2021).", "Spin–orbit coupling is left out, which can move the gradients at and beside Ir. In our tests it moved some heavy elements' by next to nothing, and Bi's in Bi₂Se₃ by over half.", "The gradients are those of the magnetic state, whose order, uneven filling of the orbitals or slight distortion can give a site a gradient or an asymmetry that the structure's symmetry forbids. Where it makes a site's atoms differ, the largest is given. An NQR line leaves out the hyperfine field of that order, which would split it.", "The remaining notes are on the crystal's structure and ground state.", "r²SCAN puts the magnetic metals Cr, Fe and Co too low in energy beside many of their compounds, so one that has been made can seem unstable, most of all where that element is among its competing phases.", "r²SCAN can give a metal moments that are too large, or that the real one lacks, and can choose the wrong order."], "caution": "Some of these results are doubtful; see the notes after them.", "values": {"sites": {"Fe": {"Vzz_1e21_V_per_m2": -1.37, "asymmetry": 0.84}, "Ir": {"Vzz_1e21_V_per_m2": 6.95, "asymmetry": 0.97, "Vzz_axis": "along b", "isotope": "191Ir", "quadrupole_coupling_size_MHz": 137, "highest_NQR_line_MHz": 78.6}, "Pd": {"Vzz_1e21_V_per_m2": 3.4, "asymmetry": 0.41, "isotope": "105Pd", "quadrupole_coupling_size_MHz": 54.3, "highest_NQR_line_MHz": 15.8}}}, "structure": {"cell": {"a": 2.806, "b": 3.44, "c": 5.619}, "sites": [["Fe", "2q", 0, 0, 0.2393], ["Ir", "1f", 0.5, 0.5, 0], ["Pd", "1h", 0.5, 0.5, 0.5]], "relaxed_in": "r²SCAN", "starting_structure": "a calculated one from the Alexandria database"}, "ground_state": {"method": "r²SCAN", "program": "our DFT code", "energy_above_hull_meV_per_atom": 24, "magnetic_order": "antiferromagnetic"}, "notes_on_the_results": {"notes": ["By Löwdin's projections in our DFT code, Ir's d orbitals hold 8.12 electrons, and dxy + dx²−y² − (dxz + dyz)/2 − dz² is −0.05, with z along the axis of Vzz. These counts move charge from anions to cations, so they compare only between sites with like neighbours, and to about 0.03 electron. A positive imbalance makes Vzz more positive, but uneven p orbitals, which aren't counted, often outweigh it.", "The gradient at Pd is what is left of large parts that cancel. In our repeats of gradients over 0.3 × 10²¹ V/m² that passed our other checks, our DFT code's and VASP's sizes differed by over a quarter at 3 of 36 sites of Pd.", "The gradient at Ir is less sure than the known error says.", "At Fe and Pd, a coarser mesh of k-points may change the gradient by up to a quarter, or by 0.04 × 10²¹ V/m² where it is small.", "Where the asymmetry is near 1, Vzz's sign and axis say little."]}, "run_times": {"this_property": ["Our DFT code, r²SCAN single point with electric field gradients (8 atoms, 3,600 k-points, spin-polarised): 38 s on 16 vCPUs (AMD EPYC).", "Our DFT code, r²SCAN single point with electric field gradients on a coarser k-mesh as a check (8 atoms, 1,764 k-points, spin-polarised): 35 s on 16 vCPUs (Intel Xeon).", "Our DFT code, r²SCAN single point (8 atoms, 810 k-points, spin-polarised): 28 s on 16 vCPUs (Intel Xeon).", "Together these used 27 vCPU-minutes."]}}